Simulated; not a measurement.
{"formula": "CsLiCdP2O7", "space_group": "Pmc2_1", "property": "effective masses", "method": {"name": "r²SCAN without spin–orbit coupling or phonons, as the bare bands' conductivity masses, averaged over each edge's carriers at 300 K", "program": "The DFT code and BoltzTraP2 26.3.1", "known_error": "We have no test on bands as narrow as its holes', whose masses depend strongly on the functional, and whose real carriers often hop as small polarons, while in our tests the electrons' masses of 12 semiconductors were 8% off HSE06's."}, "notes": ["A carrier's mass is the harmonic mean over directions.", "The distance to the next band is the least at one k-point, among the states within 0.1 eV of the edge.", "A density-of-states mass gives the effective density of states at 300 K, and can lie under the conductivity mass where a band isn't parabolic.", "Values are capped at 50 mₑ. A heavier mass is only rough, and the interpolation's noise can make it far too light.", "Coordinates of k are in the reciprocal axes of the conventional cell.", "The remaining notes are on the crystal's structure and ground state.", "The gap in r²SCAN is typically 20 to 30% too narrow, by our tests."], "values": {"electron_mass_mₑ": 0.58, "electron_masses_by_direction_mₑ": {"along a": 0.55, "along b": 0.59, "along c": 0.59}, "electron_density_of_states_mass_mₑ": 0.57, "effective_density_of_conduction_states_at_300_K_per_cm3": 1.1e+19, "conduction_bottom_at": "Γ", "distance_to_the_next_conduction_band_eV": 0.64, "hole_mass_mₑ": 12, "hole_masses_by_direction_mₑ": {"along c": 5.7, "along b": 14, "along a": "over 50"}, "hole_density_of_states_mass_mₑ": 8.0, "effective_density_of_valence_states_at_300_K_per_cm3": 5.7e+20, "valence_top_at": "zone-boundary point k = (0, 0.5, 0)", "distance_to_the_next_valence_band_eV": 0.0}, "structure": {"cell": {"a": 12.69, "b": 5.341, "c": 10.612}, "sites": [["Cs", "2a", 0, 0.0204, 0], ["Cs", "2b", 0.5, 0.4758, 0.2561], ["Li", "4c", 0.25, 0.479, 0.0134], ["Cd", "4c", 0.249, 0.0845, 0.7238], ["P", "4c", 0.1178, 0.4683, 0.2558], ["P", "4c", 0.3817, 0.0122, 0.498], ["O", "2a", 0, 0.4534, 0.8007], ["O", "2b", 0.5, 0.0637, 0.0414], ["O", "4c", 0.1202, 0.1848, 0.2571], ["O", "4c", 0.1379, 0.4106, 0.6278], ["O", "4c", 0.1894, 0.4064, 0.8527], ["O", "4c", 0.3123, 0.1735, 0.0694], ["O", "4c", 0.3594, 0.2746, 0.5469], ["O", "4c", 0.379, 0.0144, 0.8558]], "relaxed_in": "r²SCAN", "starting_structure": "a calculated one from the Materials Cloud three-dimensional crystals database, as copied in the data set Massive Atomic Diversity"}, "ground_state": {"method": "r²SCAN", "program": "dft", "energy_above_hull_meV_per_atom": 0, "magnetic_order": "none"}, "notes_on_the_results": {"notes": ["Holes, whose edge lies at the zone-boundary point k = (0, 0.5, 0): 5.74 mₑ along c, 14.2 along b and 65 along a, with a harmonic mean of 11.5. Their density-of-states mass, with all bands and valleys, is 8.04 mₑ. At the edge's own wavevector, the next band lies 0.09 eV lower. Among the states within 0.1 eV of the edge, that vertical distance falls to zero."]}, "run_times": {"this_property": ["r²SCAN single point with band energies, 5 runs (48 atoms, 16 k-points): from 27 s (bands at 22 k-points) to 6.0 min (bands at 320 k-points) on 16 vCPUs (AMD EPYC), summing to 15 min.", "r²SCAN single point with band energies (48 atoms, 16 k-points, bands at 1 k-point): 39 s on 4 vCPUs (AMD EPYC).", "BoltzTraP2, band interpolation and Boltzmann transport (48 atoms, 12 bands, 290 irreducible k-points): 3 s on 4 vCPUs (AMD EPYC).", "Together these used 4.0 vCPU-hours."]}}